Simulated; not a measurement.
{"formula": "Cs2HoYSe4", "space_group": "P2/m", "property": "effective masses", "method": {"name": "r²SCAN+rVV10 without spin–orbit coupling or phonons, as the bare bands' conductivity masses, averaged over each edge's carriers at 300 K", "program": "Our DFT code and BoltzTraP2 26.3.1", "known_error": "We have no test with 4f electrons in the core, and in our tests against HSE06 with spin–orbit coupling, r²SCAN's mean masses were 8% off for the electrons of 12 semiconductors and 13% off for the holes of nine, which were mostly too light."}, "notes": ["A carrier's mass is the harmonic mean over directions.", "The distance to the next band is the least at one k-point, among the states within 0.1 eV of the edge.", "Real 4f levels, which are left out, can lie within the gap, and then take the place of a band edge.", "Coordinates of k are in the reciprocal axes of the conventional cell.", "The remaining notes are on the crystal's structure and ground state.", "Ho is calculated as trivalent, with its 4f electrons held in the core, so their moment and levels are left out. Its PAW file is pslibrary's, regenerated with an added f projector that was set by agreement with VASP.", "The gap in r²SCAN+rVV10 is usually too narrow, but the 4f levels that are left out, above all Pr's and Tb's, can really lie inside a wide gap, and make the real one narrower still."], "values": {"electron_mass_mₑ": 0.47, "electron_masses_by_direction_mₑ": {"at 4° from the normal to the ab plane": 0.57, "across that direction": 0.44}, "electron_density_of_states_mass_mₑ": 1.1, "effective_density_of_conduction_states_at_300_K_per_cm3": 2.9e+19, "conduction_bottom_at": "zone-boundary point k = (0.5, 0.5, −0.5)", "distance_to_the_next_conduction_band_eV": 0.0, "hole_mass_mₑ": 0.74, "hole_masses_by_direction_mₑ": {"along a": 0.52, "along b": 0.53, "normal to the ab plane": 3.8}, "hole_density_of_states_mass_mₑ": 1.5, "effective_density_of_valence_states_at_300_K_per_cm3": 4.4e+19, "valence_top_at": "Γ", "distance_to_the_next_valence_band_eV": 0.0}, "structure": {"cell": {"a": 7.271, "b": 4.201, "c": 8.653, "beta": 106.26}, "sites": [["Cs", "1a", 0, 0, 0], ["Cs", "1e", 0.5, 0.5, 0], ["Ho", "1f", 0, 0.5, 0.5], ["Y", "1g", 0.5, 0, 0.5], ["Se", "2m", 0.227, 0, 0.6861], ["Se", "2n", 0.2695, 0.5, 0.3132]], "relaxed_in": "r²SCAN+rVV10", "starting_structure": "a calculated one from the Alexandria database"}, "ground_state": {"method": "r²SCAN+rVV10", "program": "our DFT code", "energy_above_hull_meV_per_atom": 1, "magnetic_order_without_4f_moments": "none"}, "notes_on_the_results": {"notes": ["The conduction band comes within 0.02 eV of its bottom at Γ too.", "Two bands meet at the valence top, to within 5 meV."]}, "run_times": {"this_property": ["Our DFT code, r²SCAN+rVV10 single point with band energies (8 atoms, 36 k-points, bands at 63 k-points): 26 s on 4 vCPUs (Intel Xeon).", "Our DFT code, r²SCAN+rVV10 single point with band energies, 5 runs (8 atoms, 36 k-points): from 7 s (bands at 115 k-points) to 20 s (bands at 256 k-points) on 16 vCPUs (Intel Xeon), summing to 73 s.", "BoltzTraP2, band interpolation and Boltzmann transport (8 atoms, 5 bands, 681 irreducible k-points): 30 s on 4 vCPUs (AMD EPYC).", "Together these used 23 vCPU-minutes."]}}